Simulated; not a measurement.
{"material": "amorphous Ti₀.₈Mg₀.₂O₁.₅₄N₀.₁₇ on 4H-SiC", "family": "amorphous insulators on GaN and silicon carbide", "design": {"channel": "4H-SiC", "host": "Ti", "guest": "Mg", "share": 0.2, "nitrogen": 0.1}, "what": "one periodic stack of amorphous Ti₀.₈Mg₀.₂O₁.₅₄N₀.₁₇ and 4H-SiC(0001), with two interfaces", "formula": "Mg8Ti32C120H24N8O72Si120", "method": "Quenched from the melt with the learned potential PET-MAD, and partly relaxed in r²SCAN with the channel's inner planes held. The barriers use this stack's line-up, HSE06 edges for the channel, and dielectric-dependent PBE0 edges for the vibrating glass. The channel is two mirrored halves, whose backs are capped with hydrogen and face each other across a gap.", "check_against_measurements": {"summary": "Barriers for holes were compared with 18 photoemission values from three groups, mostly of simple oxides on GaN. A change of insulator within one group's values was 0.63 eV off, against 1.03 eV for predicting no change, but among the metal oxides alone it was hardly better than predicting no change. Barriers for electrons failed the same check (1.6 eV off, no better than no change), and oxynitrides, the interface's own dipole and the other properties are unchecked.", "properties": {"barrier for holes": {"bar": "missed, with an error in a change of 0.63 eV, where 0.5 was allowed and predicting no change gives 1.03", "least_change_taken_as_resolved": "0.65 eV"}}, "failed": {"barrier for electrons": "an error in a change of 1.63 eV, against a bar of 0.50 and 1.60 for predicting no change"}}, "known_limit": "Against 12 measured cases on GaN and SiC, ten of this method's conduction edges were within about 0.8 eV, as often high as low. MgO's was about 3 eV too low, and that of an oxide of Al and Ti 1.5 eV too high. So a change in the barrier for electrons between insulators was no better than predicting none.", "caveats": ["By our own rule, a cell is partly crystallised if its cations' strongest Bragg peak is over half a perfect crystal's. Glassy ones have 0.15 to 0.4 of it, and some lie between.", "The hybrid's gaps of these glasses can miss those of real films by about 2 eV either way. Silica's is 9.9 eV against a measured 8.9 (Afanas'ev and Stesmans, 2000), and MgO's barriers on GaN are 2.3 eV for holes and 0.1 for electrons, against a measured 1.2 and 2.8 (Supardan and colleagues, 2019)."], "quench_ps": 14.7, "partly_crystallised": false, "strongest_bragg_peak_of_the_cations": 0.304, "barriers_ev": {"electrons": -0.474, "holes": 1.447}, "r2scan_gap_at_one_k_point_ev": 1.845, "largest_force_left_ev_angstrom": 0.349, "structure_from_learned_potential": {"lattice_angstrom": [[9.228, 5.328, 0.0], [-9.228, 5.328, 0.0], [0.0, 0.0, 44.995]], "sites_fractional": [["Si", 0.9993, 0.4995, 0.6087], ["Si", 0.1691, 0.836, 0.6105], ["Si", 0.9983, 0.999, 0.6092], ["Si", 0.1631, 0.3302, 0.6085], ["Si", 0.3292, 0.6634, 0.6085], ["Si", 0.3319, 0.162, 0.6097], ["Si", 0.4983, 0.4982, 0.6093], ["Si", 0.6605, 0.8288, 0.6084], ["Si", 0.4957, 0.9982, 0.6085], ["Si", 0.6645, 0.3359, 0.6088], ["Si", 0.8318, 0.6648, 0.6097], ["Si", 0.8322, 0.166, 0.6091], ["C", 0.1647, 0.6672, 0.5955], ["C", 0.3319, 0.9986, 0.5943], ["C", 0.1661, 0.1655, 0.5956], ["C", 0.3313, 0.4969, 0.5953], ["C", 0.4958, 0.8315, 0.5947], ["C", 0.4966, 0.3319, 0.5955], ["C", 0.6652, 0.6646, 0.5952], ["C", 0.8298, 0.9976, 0.5956], ["C", 0.6649, 0.1667, 0.596], ["C", 0.8334, 0.5002, 0.595], ["C", 0.9994, 0.832, 0.5966], ["C", 0.998, 0.3318, 0.5947], ["Si", 0.1663, 0.6672, 0.5533], ["Si", 0.333, 0.9996, 0.5529], ["Si", 0.1668, 0.1666, 0.5533], ["Si", 0.3331, 0.4992, 0.5531], ["Si", 0.499, 0.8331, 0.5529], ["Si", 0.4991, 0.333, 0.5533], ["Si", 0.6665, 0.6662, 0.5531], ["Si", 0.8327, 0.9996, 0.5533], ["Si", 0.6663, 0.1668, 0.5534], ["Si", 0.8335, 0.5003, 0.5531], ["Si", 1.0, 0.8329, 0.5537], ["Si", 0.9996, 0.333, 0.5529], ["C", 0.1667, 0.5, 0.5392], ["C", 0.3333, 0.8333, 0.5392], ["C", 0.1667, 1.0, 0.5392], ["C", 0.3333, 0.3333, 0.5392], ["C", 0.5, 0.6667, 0.5392], ["C", 0.5, 0.1667, 0.5392], ["C", 0.6667, 0.5, 0.5392], ["C", 0.8333, 0.8333, 0.5392], ["C", 0.6667, 1.0, 0.5392], ["C", 0.8333, 0.3333, 0.5392], ["C", 0.0, 0.6667, 0.5392], ["C", 0.0, 0.1667, 0.5392], ["Si", 0.1667, 0.5, 0.4971], ["Si", 0.3333, 0.8333, 0.4971], ["Si", 0.1667, 1.0, 0.4971], ["Si", 0.3333, 0.3333, 0.4971], ["Si", 0.5, 0.6667, 0.4971], ["Si", 0.5, 0.1667, 0.4971], ["Si", 0.6667, 0.5, 0.4971], ["Si", 0.8333, 0.8333, 0.4971], ["Si", 0.6667, 1.0, 0.4971], ["Si", 0.8333, 0.3333, 0.4971], ["Si", 0.0, 0.6667, 0.4971], ["Si", 0.0, 0.1667, 0.4971], ["C", 0.1667, 0.6667, 0.4831], ["C", 0.3333, 0.0, 0.4831], ["C", 0.1667, 0.1667, 0.4831], ["C", 0.3333, 0.5, 0.4831], ["C", 0.5, 0.8333, 0.4831], ["C", 0.5, 0.3333, 0.4831], ["C", 0.6667, 0.6667, 0.4831], ["C", 0.8333, 0.0, 0.4831], ["C", 0.6667, 0.1667, 0.4831], ["C", 0.8333, 0.5, 0.4831], ["C", 0.0, 0.8333, 0.4831], ["C", 0.0, 0.3333, 0.4831], ["Si", 0.1667, 0.6667, 0.4412], ["Si", 0.3333, 0.0, 0.4412], ["Si", 0.1667, 0.1667, 0.4412], ["Si", 0.3333, 0.5, 0.4412], ["Si", 0.5, 0.8333, 0.4412], ["Si", 0.5, 0.3333, 0.4412], ["Si", 0.6667, 0.6667, 0.4412], ["Si", 0.8333, 0.0, 0.4412], ["Si", 0.6667, 0.1667, 0.4412], ["Si", 0.8333, 0.5, 0.4412], ["Si", 0.0, 0.8333, 0.4412], ["Si", 0.0, 0.3333, 0.4412], ["C", 1.0, 0.5, 0.4273], ["C", 0.1667, 0.8333, 0.4273], ["C", 0.0, 0.0, 0.4273], ["C", 0.1667, 0.3333, 0.4273], ["C", 0.3333, 0.6667, 0.4273], ["C", 0.3333, 0.1667, 0.4273], ["C", 0.5, 0.5, 0.4273], ["C", 0.6667, 0.8333, 0.4273], ["C", 0.5, 1.0, 0.4273], ["C", 0.6667, 0.3333, 0.4273], ["C", 0.8333, 0.6667, 0.4273], ["C", 0.8333, 0.1667, 0.4273], ["Si", 1.0, 0.5, 0.3852], ["Si", 0.1667, 0.8333, 0.3852], ["Si", 0.0, 0.0, 0.3852], ["Si", 0.1667, 0.3333, 0.3852], ["Si", 0.3333, 0.6667, 0.3852], ["Si", 0.3333, 0.1667, 0.3852], ["Si", 0.5, 0.5, 0.3852], ["Si", 0.6667, 0.8333, 0.3852], ["Si", 0.5, 1.0, 0.3852], ["Si", 0.6667, 0.3333, 0.3852], ["Si", 0.8333, 0.6667, 0.3852], ["Si", 0.8333, 0.1667, 0.3852], ["C", 0.1667, 0.6667, 0.3712], ["C", 0.3333, 0.0, 0.3712], ["C", 0.1667, 0.1667, 0.3712], ["C", 0.3333, 0.5, 0.3712], ["C", 0.5, 0.8333, 0.3712], ["C", 0.5, 0.3333, 0.3712], ["C", 0.6667, 0.6667, 0.3712], ["C", 0.8333, 0.0, 0.3712], ["C", 0.6667, 0.1667, 0.3712], ["C", 0.8333, 0.5, 0.3712], ["C", 0.0, 0.8333, 0.3712], ["C", 0.0, 0.3333, 0.3712], ["H", 0.1667, 0.6667, 0.3474], ["H", 0.3333, 0.0, 0.3474], ["H", 0.1667, 0.1667, 0.3474], ["H", 0.3333, 0.5, 0.3474], ["H", 0.5, 0.8333, 0.3474], ["H", 0.5, 0.3333, 0.3474], ["H", 0.6667, 0.6667, 0.3474], ["H", 0.8333, 0.0, 0.3474], ["H", 0.6667, 0.1667, 0.3474], ["H", 0.8333, 0.5, 0.3474], ["H", 0.0, 0.8333, 0.3474], ["H", 0.0, 0.3333, 0.3474], ["Si", 0.0026, 0.5069, 0.9995], ["Si", 0.1695, 0.8414, 0.9997], ["Si", 0.0015, 0.0055, 0.0003], ["Si", 0.172, 0.3408, 0.9989], ["Si", 0.3379, 0.6714, 0.0001], ["Si", 0.336, 0.1741, 0.0002], ["Si", 0.501, 0.5039, 0.9996], ["Si", 0.671, 0.8425, 0.9994], ["Si", 0.4995, 0.0028, 0.0003], ["Si", 0.6668, 0.3402, 0.0001], ["Si", 0.8391, 0.6759, 0.9988], ["Si", 0.8355, 0.1719, 0.0007], ["C", 0.1702, 0.6731, 0.0132], ["C", 0.3352, 0.0063, 0.0142], ["C", 0.1682, 0.172, 0.0136], ["C", 0.336, 0.505, 0.0143], ["C", 0.5026, 0.838, 0.0142], ["C", 0.5009, 0.3386, 0.0146], ["C", 0.6694, 0.6721, 0.0125], ["C", 0.8364, 0.0054, 0.0147], ["C", 0.6672, 0.1715, 0.0133], ["C", 0.8357, 0.5064, 0.0133], ["C", 0.0031, 0.8396, 0.0142], ["C", 0.0036, 0.3398, 0.0132], ["Si", 0.1673, 0.6678, 0.0556], ["Si", 0.3335, 0.001, 0.056], ["Si", 0.1669, 0.1676, 0.0557], ["Si", 0.3337, 0.5006, 0.0559], ["Si", 0.5004, 0.8339, 0.056], ["Si", 0.5, 0.3342, 0.0561], ["Si", 0.6672, 0.6675, 0.0552], ["Si", 0.8338, 0.0006, 0.0561], ["Si", 0.6665, 0.1673, 0.0557], ["Si", 0.8337, 0.5013, 0.0556], ["Si", 0.0004, 0.8343, 0.0559], ["Si", 0.001, 0.3346, 0.0556], ["C", 0.1667, 0.5, 0.0698], ["C", 0.3333, 0.8333, 0.0698], ["C", 0.1667, 1.0, 0.0698], ["C", 0.3333, 0.3333, 0.0698], ["C", 0.5, 0.6667, 0.0698], ["C", 0.5, 0.1667, 0.0698], ["C", 0.6667, 0.5, 0.0698], ["C", 0.8333, 0.8333, 0.0698], ["C", 0.6667, 1.0, 0.0698], ["C", 0.8333, 0.3333, 0.0698], ["C", 0.0, 0.6667, 0.0698], ["C", 0.0, 0.1667, 0.0698], ["Si", 0.1667, 0.5, 0.1119], ["Si", 0.3333, 0.8333, 0.1119], ["Si", 0.1667, 1.0, 0.1119], ["Si", 0.3333, 0.3333, 0.1119], ["Si", 0.5, 0.6667, 0.1119], ["Si", 0.5, 0.1667, 0.1119], ["Si", 0.6667, 0.5, 0.1119], ["Si", 0.8333, 0.8333, 0.1119], ["Si", 0.6667, 1.0, 0.1119], ["Si", 0.8333, 0.3333, 0.1119], ["Si", 0.0, 0.6667, 0.1119], ["Si", 0.0, 0.1667, 0.1119], ["C", 0.1667, 0.6667, 0.1259], ["C", 0.3333, 0.0, 0.1259], ["C", 0.1667, 0.1667, 0.1259], ["C", 0.3333, 0.5, 0.1259], ["C", 0.5, 0.8333, 0.1259], ["C", 0.5, 0.3333, 0.1259], ["C", 0.6667, 0.6667, 0.1259], ["C", 0.8333, 0.0, 0.1259], ["C", 0.6667, 0.1667, 0.1259], ["C", 0.8333, 0.5, 0.1259], ["C", 0.0, 0.8333, 0.1259], ["C", 0.0, 0.3333, 0.1259], ["Si", 0.1667, 0.6667, 0.1679], ["Si", 0.3333, 0.0, 0.1679], ["Si", 0.1667, 0.1667, 0.1679], ["Si", 0.3333, 0.5, 0.1679], ["Si", 0.5, 0.8333, 0.1679], ["Si", 0.5, 0.3333, 0.1679], ["Si", 0.6667, 0.6667, 0.1679], ["Si", 0.8333, 0.0, 0.1679], ["Si", 0.6667, 0.1667, 0.1679], ["Si", 0.8333, 0.5, 0.1679], ["Si", 0.0, 0.8333, 0.1679], ["Si", 0.0, 0.3333, 0.1679], ["C", 1.0, 0.5, 0.1817], ["C", 0.1667, 0.8333, 0.1817], ["C", 0.0, 0.0, 0.1817], ["C", 0.1667, 0.3333, 0.1817], ["C", 0.3333, 0.6667, 0.1817], ["C", 0.3333, 0.1667, 0.1817], ["C", 0.5, 0.5, 0.1817], ["C", 0.6667, 0.8333, 0.1817], ["C", 0.5, 1.0, 0.1817], ["C", 0.6667, 0.3333, 0.1817], ["C", 0.8333, 0.6667, 0.1817], ["C", 0.8333, 0.1667, 0.1817], ["Si", 1.0, 0.5, 0.2238], ["Si", 0.1667, 0.8333, 0.2238], ["Si", 0.0, 0.0, 0.2238], ["Si", 0.1667, 0.3333, 0.2238], ["Si", 0.3333, 0.6667, 0.2238], ["Si", 0.3333, 0.1667, 0.2238], ["Si", 0.5, 0.5, 0.2238], ["Si", 0.6667, 0.8333, 0.2238], ["Si", 0.5, 1.0, 0.2238], ["Si", 0.6667, 0.3333, 0.2238], ["Si", 0.8333, 0.6667, 0.2238], ["Si", 0.8333, 0.1667, 0.2238], ["C", 0.1667, 0.6667, 0.2379], ["C", 0.3333, 0.0, 0.2379], ["C", 0.1667, 0.1667, 0.2379], ["C", 0.3333, 0.5, 0.2379], ["C", 0.5, 0.8333, 0.2379], ["C", 0.5, 0.3333, 0.2379], ["C", 0.6667, 0.6667, 0.2379], ["C", 0.8333, 0.0, 0.2379], ["C", 0.6667, 0.1667, 0.2379], ["C", 0.8333, 0.5, 0.2379], ["C", 0.0, 0.8333, 0.2379], ["C", 0.0, 0.3333, 0.2379], ["H", 0.1667, 0.6667, 0.2616], ["H", 0.3333, 0.0, 0.2616], ["H", 0.1667, 0.1667, 0.2616], ["H", 0.3333, 0.5, 0.2616], ["H", 0.5, 0.8333, 0.2616], ["H", 0.5, 0.3333, 0.2616], ["H", 0.6667, 0.6667, 0.2616], ["H", 0.8333, 0.0, 0.2616], ["H", 0.6667, 0.1667, 0.2616], ["H", 0.8333, 0.5, 0.2616], ["H", 0.0, 0.8333, 0.2616], ["H", 0.0, 0.3333, 0.2616], ["O", 0.8203, 0.6507, 0.6465], ["O", 0.3053, 0.8894, 0.7069], ["O", 0.1753, 0.0098, 0.9186], ["O", 0.0962, 0.3917, 0.7529], ["O", 0.8371, 0.1674, 0.9647], ["O", 0.252, 0.2366, 0.759], ["Mg", 0.8116, 0.3267, 0.6696], ["O", 0.8473, 0.875, 0.9145], ["O", 0.4009, 0.1979, 0.8064], ["O", 0.8637, 0.7032, 0.9627], ["Mg", 0.1769, 0.1894, 0.9363], ["N", 0.8427, 0.993, 0.8553], ["Ti", 0.712, 0.8704, 0.8826], ["O", 0.5397, 0.0103, 0.8069], ["N", 0.3609, 0.9165, 0.9058], ["Ti", 0.5876, 0.2311, 0.7186], ["Ti", 0.344, 0.0008, 0.6693], ["O", 0.4907, 0.9962, 0.6457], ["Mg", 0.508, 0.8397, 0.9385], ["Ti", 0.9492, 0.8938, 0.7695], ["Ti", 0.7252, 0.6629, 0.8241], ["O", 0.633, 0.6489, 0.6936], ["O", 0.2127, 0.3665, 0.8043], ["O", 0.5254, 0.065, 0.7482], ["O", 0.4089, 0.0661, 0.8566], ["O", 0.0039, 0.4909, 0.6454], ["O", 0.9901, 0.3763, 0.6955], ["O", 0.1292, 0.1669, 0.6977], ["O", 0.1138, 0.9241, 0.7464], ["Ti", 0.9534, 0.4139, 0.7336], ["O", 0.8622, 0.5845, 0.8486], ["O", 0.0053, 0.5196, 0.9633], ["O", 0.3345, 0.1429, 0.6456], ["O", 0.9982, 0.0083, 0.9631], ["O", 0.0475, 0.069, 0.8049], ["O", 0.7809, 0.2895, 0.748], ["Ti", 0.8402, 0.0397, 0.9379], ["Ti", 0.1975, 0.4575, 0.8353], ["Ti", 0.3444, 0.0102, 0.9386], ["O", 0.4095, 0.1598, 0.7011], ["O", 0.3406, 0.1806, 0.9634], ["O", 0.7224, 0.4276, 0.6987], ["Mg", 0.6653, 0.0013, 0.6685], ["O", 0.3645, 0.3755, 0.9139], ["Ti", 0.6744, 0.1656, 0.7828], ["O", 0.3518, 0.6705, 0.9636], ["O", 0.5947, 0.525, 0.7989], ["O", 0.1598, 0.8265, 0.8489], ["Ti", 0.0363, 0.1103, 0.8446], ["Ti", 0.4427, 0.3531, 0.7786], ["O", 0.6584, 0.1506, 0.6936], ["Ti", 0.5516, 0.0579, 0.8845], ["Ti", 0.2872, 0.5396, 0.7404], ["Ti", 0.0498, 0.5786, 0.9252], ["O", 0.613, 0.8536, 0.7451], ["O", 0.5382, 0.3273, 0.7512], ["Ti", 0.4977, 0.5354, 0.8837], ["Mg", 0.0088, 0.3292, 0.8957], ["O", 0.1566, 0.0718, 0.8645], ["N", 0.6897, 0.8078, 0.809], ["Ti", 0.5507, 0.2553, 0.836], ["Ti", 0.3449, 0.5245, 0.9355], ["O", 0.8279, 0.9944, 0.6931], ["Ti", 0.4845, 0.6697, 0.6706], ["Ti", 0.7271, 0.8307, 0.7173], ["Ti", 0.2318, 0.9577, 0.8797], ["Ti", 0.0349, 0.6855, 0.8245], ["Ti", 0.6917, 0.9681, 0.8234], ["N", 0.802, 0.7673, 0.7463], ["O", 0.6785, 0.8672, 0.9637], ["O", 0.9061, 0.4405, 0.9025], ["O", 0.1777, 0.8018, 0.7905], ["N", 0.3178, 0.6367, 0.6463], ["O", 0.9945, 0.1689, 0.9173], ["O", 0.1756, 0.5156, 0.9145], ["O", 0.0312, 0.7334, 0.9106], ["O", 0.1909, 0.35, 0.9629], ["O", 0.8341, 0.1674, 0.646], ["Mg", 0.2337, 0.1145, 0.725], ["O", 0.1017, 0.5573, 0.8261], ["O", 0.4911, 0.4929, 0.9631], ["O", 0.812, 0.1305, 0.7981], ["O", 0.5772, 0.9213, 0.8613], ["O", 0.6704, 0.3566, 0.6449], ["O", 0.014, 0.6055, 0.7403], ["O", 0.9575, 0.0628, 0.7533], ["O", 0.3046, 0.5359, 0.6984], ["O", 0.4923, 0.1842, 0.9183], ["O", 0.5269, 0.8289, 0.6933], ["O", 0.1924, 0.8554, 0.6469], ["Ti", 0.4651, 0.8876, 0.729], ["O", 0.678, 0.9988, 0.9126], ["Ti", 0.9805, 0.8404, 0.9347], ["Ti", 0.1604, 0.4852, 0.6671], ["N", 0.4908, 0.6635, 0.9109], ["O", 0.6885, 0.308, 0.8067], ["O", 0.1724, 0.8579, 0.9634], ["O", 0.3646, 0.5246, 0.8566], ["O", 0.6547, 0.3517, 0.9642], ["Ti", 0.6762, 0.52, 0.6704], ["Mg", 0.6062, 0.6934, 0.7713], ["Mg", 0.3339, 0.9733, 0.8132], ["O", 0.4792, 0.9865, 0.964], ["O", 0.6534, 0.4841, 0.9083], ["O", 0.635, 0.8188, 0.6445], ["O", 0.5739, 0.4147, 0.8548], ["N", 0.3198, 0.7255, 0.7489], ["N", 0.68, 0.2453, 0.8686], ["Ti", 0.7549, 0.4436, 0.8782], ["O", 0.5088, 0.5086, 0.6465], ["O", 0.6708, 0.6922, 0.8648], ["Ti", 0.1665, 0.7791, 0.7497], ["O", 0.0661, 0.2967, 0.8567], ["Ti", 0.087, 0.2131, 0.7751], ["Ti", 0.9951, 0.1298, 0.6733], ["Ti", 0.5304, 0.3558, 0.9364], ["O", 0.1459, 0.3275, 0.6461], ["O", 0.9129, 0.7509, 0.8041], ["O", 0.0026, 0.0108, 0.6452], ["O", 0.4263, 0.5239, 0.7575]]}, "structure_after_r2scan": {"lattice_angstrom": [[9.228, 5.328, 0.0], [-9.228, 5.328, 0.0], [0.0, 0.0, 44.995]], "sites_fractional": [["Si", 0.9988, 0.4975, 0.6088], ["Si", 0.169, 0.8351, 0.61], ["Si", 0.9977, 0.9964, 0.6091], ["Si", 0.1622, 0.3279, 0.6089], ["Si", 0.3284, 0.6612, 0.6086], ["Si", 0.3334, 0.1618, 0.6096], ["Si", 0.4983, 0.4963, 0.6088], ["Si", 0.6598, 0.8263, 0.6082], ["Si", 0.4965, 0.9963, 0.6077], ["Si", 0.6647, 0.3337, 0.6084], ["Si", 0.8314, 0.6625, 0.6098], ["Si", 0.8322, 0.1639, 0.6095], ["C", 0.1643, 0.6657, 0.5956], ["C", 0.3324, 0.9978, 0.594], ["C", 0.1657, 0.1637, 0.5958], ["C", 0.3307, 0.4947, 0.5953], ["C", 0.4955, 0.8291, 0.5945], ["C", 0.4974, 0.3308, 0.5951], ["C", 0.6655, 0.6631, 0.5951], ["C", 0.8295, 0.9958, 0.5957], ["C", 0.6657, 0.1653, 0.5958], ["C", 0.8335, 0.4986, 0.5949], ["C", 0.9987, 0.8301, 0.5964], ["C", 0.9978, 0.3301, 0.5949], ["Si", 0.1663, 0.6669, 0.5534], ["Si", 0.333, 0.9995, 0.5528], ["Si", 0.1668, 0.1664, 0.5534], ["Si", 0.3328, 0.4987, 0.5532], ["Si", 0.4987, 0.8324, 0.5529], ["Si", 0.4992, 0.3327, 0.5532], ["Si", 0.6667, 0.666, 0.5531], ["Si", 0.8325, 0.9993, 0.5534], ["Si", 0.6667, 0.1666, 0.5533], ["Si", 0.8337, 0.5001, 0.5531], ["Si", 0.9997, 0.8324, 0.5537], ["Si", 0.9994, 0.3326, 0.5531], ["C", 0.1667, 0.5, 0.5392], ["C", 0.3333, 0.8333, 0.5392], ["C", 0.1667, 1.0, 0.5392], ["C", 0.3333, 0.3333, 0.5392], ["C", 0.5, 0.6667, 0.5392], ["C", 0.5, 0.1667, 0.5392], ["C", 0.6667, 0.5, 0.5392], ["C", 0.8333, 0.8333, 0.5392], ["C", 0.6667, 1.0, 0.5392], ["C", 0.8333, 0.3333, 0.5392], ["C", 0.0, 0.6667, 0.5392], ["C", 0.0, 0.1667, 0.5392], ["Si", 0.1667, 0.5, 0.4971], ["Si", 0.3333, 0.8333, 0.4971], ["Si", 0.1667, 1.0, 0.4971], ["Si", 0.3333, 0.3333, 0.4971], ["Si", 0.5, 0.6667, 0.4971], ["Si", 0.5, 0.1667, 0.4971], ["Si", 0.6667, 0.5, 0.4971], ["Si", 0.8333, 0.8333, 0.4971], ["Si", 0.6667, 1.0, 0.4971], ["Si", 0.8333, 0.3333, 0.4971], ["Si", 0.0, 0.6667, 0.4971], ["Si", 0.0, 0.1667, 0.4971], ["C", 0.1667, 0.6667, 0.4831], ["C", 0.3333, 0.0, 0.4831], ["C", 0.1667, 0.1667, 0.4831], ["C", 0.3333, 0.5, 0.4831], ["C", 0.5, 0.8333, 0.4831], ["C", 0.5, 0.3333, 0.4831], ["C", 0.6667, 0.6667, 0.4831], ["C", 0.8333, 0.0, 0.4831], ["C", 0.6667, 0.1667, 0.4831], ["C", 0.8333, 0.5, 0.4831], ["C", 0.0, 0.8333, 0.4831], ["C", 0.0, 0.3333, 0.4831], ["Si", 0.1667, 0.6667, 0.4412], ["Si", 0.3333, 0.0, 0.4412], ["Si", 0.1667, 0.1667, 0.4412], ["Si", 0.3333, 0.5, 0.4412], ["Si", 0.5, 0.8333, 0.4412], ["Si", 0.5, 0.3333, 0.4412], ["Si", 0.6667, 0.6667, 0.4412], ["Si", 0.8333, 0.0, 0.4412], ["Si", 0.6667, 0.1667, 0.4412], ["Si", 0.8333, 0.5, 0.4412], ["Si", 0.0, 0.8333, 0.4412], ["Si", 0.0, 0.3333, 0.4412], ["C", 1.0, 0.5, 0.4273], ["C", 0.1667, 0.8333, 0.4273], ["C", 0.0, 0.0, 0.4273], ["C", 0.1667, 0.3333, 0.4273], ["C", 0.3333, 0.6667, 0.4273], ["C", 0.3333, 0.1667, 0.4273], ["C", 0.5, 0.5, 0.4273], ["C", 0.6667, 0.8333, 0.4273], ["C", 0.5, 1.0, 0.4273], ["C", 0.6667, 0.3333, 0.4273], ["C", 0.8333, 0.6667, 0.4273], ["C", 0.8333, 0.1667, 0.4273], ["Si", 1.0, 0.5, 0.3852], ["Si", 0.1667, 0.8333, 0.3852], ["Si", 0.0, 0.0, 0.3852], ["Si", 0.1667, 0.3333, 0.3852], ["Si", 0.3333, 0.6667, 0.3852], ["Si", 0.3333, 0.1667, 0.3852], ["Si", 0.5, 0.5, 0.3852], ["Si", 0.6667, 0.8333, 0.3852], ["Si", 0.5, 1.0, 0.3852], ["Si", 0.6667, 0.3333, 0.3852], ["Si", 0.8333, 0.6667, 0.3852], ["Si", 0.8333, 0.1667, 0.3852], ["C", 0.1667, 0.6667, 0.3712], ["C", 0.3333, 0.0, 0.3712], ["C", 0.1667, 0.1667, 0.3712], ["C", 0.3333, 0.5, 0.3712], ["C", 0.5, 0.8333, 0.3712], ["C", 0.5, 0.3333, 0.3712], ["C", 0.6667, 0.6667, 0.3712], ["C", 0.8333, 0.0, 0.3712], ["C", 0.6667, 0.1667, 0.3712], ["C", 0.8333, 0.5, 0.3712], ["C", 0.0, 0.8333, 0.3712], ["C", 0.0, 0.3333, 0.3712], ["H", 0.1667, 0.6667, 0.3474], ["H", 0.3333, 0.0, 0.3474], ["H", 0.1667, 0.1667, 0.3474], ["H", 0.3333, 0.5, 0.3474], ["H", 0.5, 0.8333, 0.3474], ["H", 0.5, 0.3333, 0.3474], ["H", 0.6667, 0.6667, 0.3474], ["H", 0.8333, 0.0, 0.3474], ["H", 0.6667, 0.1667, 0.3474], ["H", 0.8333, 0.5, 0.3474], ["H", 0.0, 0.8333, 0.3474], ["H", 0.0, 0.3333, 0.3474], ["Si", 0.0015, 0.5026, 0.0005], ["Si", 0.1688, 0.8388, 0.9999], ["Si", 0.001, 0.0017, 0.0007], ["Si", 0.1708, 0.337, 0.999], ["Si", 0.3371, 0.6681, 1.0], ["Si", 0.3355, 0.1707, 0.0006], ["Si", 0.5, 0.501, 1.0], ["Si", 0.6701, 0.8384, 0.9996], ["Si", 0.4993, 0.9998, 0.0002], ["Si", 0.6668, 0.3375, 0.0002], ["Si", 0.8383, 0.6719, 0.9998], ["Si", 0.8349, 0.1682, 0.0002], ["C", 0.1698, 0.6706, 0.013], ["C", 0.3353, 0.0035, 0.0141], ["C", 0.1678, 0.1689, 0.0136], ["C", 0.3349, 0.5022, 0.0142], ["C", 0.502, 0.8351, 0.014], ["C", 0.5007, 0.336, 0.0146], ["C", 0.6687, 0.6691, 0.0127], ["C", 0.8356, 0.0024, 0.0145], ["C", 0.6673, 0.1689, 0.013], ["C", 0.8349, 0.503, 0.0137], ["C", 0.0026, 0.8366, 0.0145], ["C", 0.0024, 0.3357, 0.0133], ["Si", 0.1674, 0.6675, 0.0556], ["Si", 0.3335, 0.0006, 0.056], ["Si", 0.1667, 0.1671, 0.0558], ["Si", 0.3334, 0.5002, 0.0559], ["Si", 0.5003, 0.8334, 0.0558], ["Si", 0.4998, 0.3337, 0.0561], ["Si", 0.6669, 0.667, 0.0554], ["Si", 0.8337, 0.0001, 0.0561], ["Si", 0.6665, 0.1669, 0.0556], ["Si", 0.8334, 0.5005, 0.0558], ["Si", 0.0004, 0.8339, 0.0561], ["Si", 0.0006, 0.3336, 0.0556], ["C", 0.1667, 0.5, 0.0698], ["C", 0.3333, 0.8333, 0.0698], ["C", 0.1667, 1.0, 0.0698], ["C", 0.3333, 0.3333, 0.0698], ["C", 0.5, 0.6667, 0.0698], ["C", 0.5, 0.1667, 0.0698], ["C", 0.6667, 0.5, 0.0698], ["C", 0.8333, 0.8333, 0.0698], ["C", 0.6667, 1.0, 0.0698], ["C", 0.8333, 0.3333, 0.0698], ["C", 0.0, 0.6667, 0.0698], ["C", 0.0, 0.1667, 0.0698], ["Si", 0.1667, 0.5, 0.1119], ["Si", 0.3333, 0.8333, 0.1119], ["Si", 0.1667, 1.0, 0.1119], ["Si", 0.3333, 0.3333, 0.1119], ["Si", 0.5, 0.6667, 0.1119], ["Si", 0.5, 0.1667, 0.1119], ["Si", 0.6667, 0.5, 0.1119], ["Si", 0.8333, 0.8333, 0.1119], ["Si", 0.6667, 1.0, 0.1119], ["Si", 0.8333, 0.3333, 0.1119], ["Si", 0.0, 0.6667, 0.1119], ["Si", 0.0, 0.1667, 0.1119], ["C", 0.1667, 0.6667, 0.1259], ["C", 0.3333, 0.0, 0.1259], ["C", 0.1667, 0.1667, 0.1259], ["C", 0.3333, 0.5, 0.1259], ["C", 0.5, 0.8333, 0.1259], ["C", 0.5, 0.3333, 0.1259], ["C", 0.6667, 0.6667, 0.1259], ["C", 0.8333, 0.0, 0.1259], ["C", 0.6667, 0.1667, 0.1259], ["C", 0.8333, 0.5, 0.1259], ["C", 0.0, 0.8333, 0.1259], ["C", 0.0, 0.3333, 0.1259], ["Si", 0.1667, 0.6667, 0.1679], ["Si", 0.3333, 0.0, 0.1679], ["Si", 0.1667, 0.1667, 0.1679], ["Si", 0.3333, 0.5, 0.1679], ["Si", 0.5, 0.8333, 0.1679], ["Si", 0.5, 0.3333, 0.1679], ["Si", 0.6667, 0.6667, 0.1679], ["Si", 0.8333, 0.0, 0.1679], ["Si", 0.6667, 0.1667, 0.1679], ["Si", 0.8333, 0.5, 0.1679], ["Si", 0.0, 0.8333, 0.1679], ["Si", 0.0, 0.3333, 0.1679], ["C", 1.0, 0.5, 0.1817], ["C", 0.1667, 0.8333, 0.1817], ["C", 0.0, 0.0, 0.1817], ["C", 0.1667, 0.3333, 0.1817], ["C", 0.3333, 0.6667, 0.1817], ["C", 0.3333, 0.1667, 0.1817], ["C", 0.5, 0.5, 0.1817], ["C", 0.6667, 0.8333, 0.1817], ["C", 0.5, 1.0, 0.1817], ["C", 0.6667, 0.3333, 0.1817], ["C", 0.8333, 0.6667, 0.1817], ["C", 0.8333, 0.1667, 0.1817], ["Si", 1.0, 0.5, 0.2238], ["Si", 0.1667, 0.8333, 0.2238], ["Si", 0.0, 0.0, 0.2238], ["Si", 0.1667, 0.3333, 0.2238], ["Si", 0.3333, 0.6667, 0.2238], ["Si", 0.3333, 0.1667, 0.2238], ["Si", 0.5, 0.5, 0.2238], ["Si", 0.6667, 0.8333, 0.2238], ["Si", 0.5, 1.0, 0.2238], ["Si", 0.6667, 0.3333, 0.2238], ["Si", 0.8333, 0.6667, 0.2238], ["Si", 0.8333, 0.1667, 0.2238], ["C", 0.1667, 0.6667, 0.2379], ["C", 0.3333, 0.0, 0.2379], ["C", 0.1667, 0.1667, 0.2379], ["C", 0.3333, 0.5, 0.2379], ["C", 0.5, 0.8333, 0.2379], ["C", 0.5, 0.3333, 0.2379], ["C", 0.6667, 0.6667, 0.2379], ["C", 0.8333, 0.0, 0.2379], ["C", 0.6667, 0.1667, 0.2379], ["C", 0.8333, 0.5, 0.2379], ["C", 0.0, 0.8333, 0.2379], ["C", 0.0, 0.3333, 0.2379], ["H", 0.1667, 0.6667, 0.2616], ["H", 0.3333, 0.0, 0.2616], ["H", 0.1667, 0.1667, 0.2616], ["H", 0.3333, 0.5, 0.2616], ["H", 0.5, 0.8333, 0.2616], ["H", 0.5, 0.3333, 0.2616], ["H", 0.6667, 0.6667, 0.2616], ["H", 0.8333, 0.0, 0.2616], ["H", 0.6667, 0.1667, 0.2616], ["H", 0.8333, 0.5, 0.2616], ["H", 0.0, 0.8333, 0.2616], ["H", 0.0, 0.3333, 0.2616], ["O", 0.8185, 0.6458, 0.6466], ["O", 0.3285, 0.8791, 0.6998], ["O", 0.1786, 0.9973, 0.9168], ["O", 0.0906, 0.3588, 0.7535], ["O", 0.835, 0.157, 0.9641], ["O", 0.2409, 0.2026, 0.7605], ["Mg", 0.8086, 0.3222, 0.6705], ["O", 0.8533, 0.8601, 0.9144], ["O", 0.4072, 0.1725, 0.8051], ["O", 0.8624, 0.6944, 0.9636], ["Mg", 0.1761, 0.1784, 0.9368], ["N", 0.8668, 0.9824, 0.8536], ["Ti", 0.7359, 0.8594, 0.8816], ["O", 0.5579, 0.9763, 0.8035], ["N", 0.3773, 0.9138, 0.9054], ["Ti", 0.5721, 0.2123, 0.718], ["Ti", 0.3475, 0.9979, 0.6676], ["O", 0.4929, 0.9913, 0.6445], ["Mg", 0.509, 0.8319, 0.9381], ["Ti", 0.9176, 0.8483, 0.7725], ["Ti", 0.7272, 0.6279, 0.8241], ["O", 0.6285, 0.6382, 0.6934], ["O", 0.1758, 0.2971, 0.8102], ["O", 0.5121, 0.0404, 0.7475], ["O", 0.4156, 0.031, 0.8527], ["O", 0.0028, 0.4869, 0.6455], ["O", 0.991, 0.3856, 0.6973], ["O", 0.1196, 0.1463, 0.6988], ["O", 0.1015, 0.8758, 0.7501], ["Ti", 0.9471, 0.3895, 0.7367], ["O", 0.8536, 0.5557, 0.8509], ["O", 0.0018, 0.5072, 0.9643], ["O", 0.3421, 0.1492, 0.6454], ["O", 0.9982, 0.0004, 0.9634], ["O", 0.0372, 0.0245, 0.8036], ["O", 0.7712, 0.2514, 0.7455], ["Ti", 0.8393, 0.0239, 0.9389], ["Ti", 0.1932, 0.4289, 0.8378], ["Ti", 0.3501, 0.0086, 0.938], ["O", 0.3905, 0.1378, 0.7029], ["O", 0.3391, 0.1751, 0.9636], ["O", 0.7073, 0.4137, 0.6986], ["Mg", 0.6616, 0.9922, 0.6687], ["O", 0.3597, 0.3673, 0.9142], ["Ti", 0.6804, 0.139, 0.7816], ["O", 0.3507, 0.6649, 0.9633], ["O", 0.5851, 0.5002, 0.7993], ["O", 0.1384, 0.7893, 0.8582], ["Ti", 0.062, 0.1105, 0.8415], ["Ti", 0.4325, 0.3227, 0.7789], ["O", 0.6479, 0.1425, 0.6919], ["Ti", 0.5581, 0.0222, 0.8811], ["Ti", 0.2734, 0.5122, 0.7395], ["Ti", 0.0385, 0.5552, 0.9261], ["O", 0.5918, 0.8213, 0.7462], ["O", 0.5366, 0.3116, 0.7515], ["Ti", 0.498, 0.5249, 0.8848], ["Mg", 0.0006, 0.3086, 0.8979], ["O", 0.1864, 0.0742, 0.8602], ["N", 0.7272, 0.7929, 0.8049], ["Ti", 0.5564, 0.2322, 0.8362], ["Ti", 0.3394, 0.5141, 0.9359], ["O", 0.8218, 0.9832, 0.6937], ["Ti", 0.4845, 0.6616, 0.6702], ["Ti", 0.7177, 0.8158, 0.7185], ["Ti", 0.2438, 0.9525, 0.8793], ["Ti", 0.0356, 0.6598, 0.83], ["Ti", 0.7213, 0.9495, 0.821], ["N", 0.7838, 0.7339, 0.7457], ["O", 0.6773, 0.8574, 0.9635], ["O", 0.8918, 0.4124, 0.9044], ["O", 0.1897, 0.7785, 0.7994], ["N", 0.3159, 0.6316, 0.6466], ["O", 0.9928, 0.1501, 0.918], ["O", 0.1693, 0.5001, 0.9146], ["O", 0.0228, 0.7097, 0.9135], ["O", 0.1884, 0.342, 0.9629], ["O", 0.8332, 0.1621, 0.6465], ["Mg", 0.2039, 0.0692, 0.7269], ["O", 0.0962, 0.5278, 0.8295], ["O", 0.4882, 0.4876, 0.9634], ["O", 0.832, 0.1148, 0.7953], ["O", 0.5978, 0.901, 0.8573], ["O", 0.6705, 0.3523, 0.6445], ["O", 0.978, 0.5581, 0.7529], ["O", 0.9504, 0.0202, 0.7516], ["O", 0.305, 0.5215, 0.698], ["O", 0.4792, 0.1825, 0.9181], ["O", 0.5318, 0.8184, 0.6941], ["O", 0.1913, 0.8551, 0.6461], ["Ti", 0.4468, 0.864, 0.7283], ["O", 0.6817, 0.9785, 0.9104], ["Ti", 0.9864, 0.8276, 0.9365], ["Ti", 0.1594, 0.4832, 0.6672], ["N", 0.4856, 0.65, 0.9106], ["O", 0.6914, 0.2758, 0.8062], ["O", 0.171, 0.8579, 0.9634], ["O", 0.3694, 0.5079, 0.8549], ["O", 0.6548, 0.3473, 0.9642], ["Ti", 0.6721, 0.5108, 0.6698], ["Mg", 0.5929, 0.6628, 0.7717], ["Mg", 0.3626, 0.9605, 0.8102], ["O", 0.4809, 0.9827, 0.9637], ["O", 0.6452, 0.4731, 0.9078], ["O", 0.6324, 0.8122, 0.6443], ["O", 0.5773, 0.3929, 0.8535], ["N", 0.2876, 0.6942, 0.7468], ["N", 0.6768, 0.2198, 0.8687], ["Ti", 0.7439, 0.4171, 0.8802], ["O", 0.5075, 0.5045, 0.646], ["O", 0.6734, 0.6771, 0.8632], ["Ti", 0.1376, 0.7306, 0.7606], ["O", 0.0731, 0.281, 0.8613], ["Ti", 0.0671, 0.1687, 0.7753], ["Ti", 0.9893, 0.116, 0.6737], ["Ti", 0.525, 0.3496, 0.9378], ["O", 0.1429, 0.3232, 0.6465], ["O", 0.9131, 0.7022, 0.8038], ["O", 0.9993, 0.0019, 0.6452], ["O", 0.4046, 0.4965, 0.7601]]}, "definitions": "The barrier for holes is the channel's valence edge less the insulator's, and that for electrons is the insulator's conduction edge less the channel's. By our own rule, the glass's valence edge passes over one filled level for every 20 anions, which in oxides usually puts it 0.2 to 0.7 eV under the highest, and with nitrogen can put it further. Its conduction edge passes over up to as many empty levels that are spread over fewer than ten atoms.", "run_times": ["r²SCAN and HSE06 on the channel's crystal (8 atoms): 8 s on 16 vCPUs (Intel Xeon).", "melt, quench and vibrations of the glass with PET-MAD, 6 runs (109 atoms): 1,900 to 3,151 s each on 4 vCPUs (AMD EPYC).", "r²SCAN relaxation of the glass in the DFT code, 6 runs (109 atoms): 133 to 521 s each on 16 vCPUs (AMD EPYC, Intel Xeon).", "levels of the glass in the DFT code, once with HSE06 and twice with dielectric-dependent PBE0, 6 runs (109 atoms): 459 to 839 s each on 16 vCPUs (AMD EPYC, Intel Xeon).", "melt and quench of the insulator on the channel with PET-MAD, 10 runs (288 atoms): 642 to 1,975 s each on 16 vCPUs (AMD EPYC, Intel Xeon).", "r²SCAN relaxation of the stack in the DFT code, 10 runs (384 atoms): 192 to 685 s each on 16 vCPUs (AMD EPYC, Intel Xeon)."]}